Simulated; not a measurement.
{"formula": "CeCdSn2", "space_group": "P4/mmm", "property": "Mössbauer parameters", "of": {"nucleus": "119Sn"}, "method": {"name": "r²SCAN", "program": "dft", "known_error": "In our tests its isomer shifts missed 27 measured ones by 0.12 mm/s on average, and its splittings were typically a quarter off, and too large for tin(II)."}, "notes": ["The parameters are for atoms at rest. Velocities are for the γ ray of 23.87 keV. The splitting has the sign of eQVzz, for the excited level's tabulated quadrupole moment Q of −132 mb (Stone, IAEA, INDC(NDS)-0833, 2021).", "The hyperfine field rests on the calculated magnetic order, leaves out its orbital and dipolar parts, and isn't given as a value. At Sb in Pd₂MnSb it was 15% too large (Phys. Rev. C 13, OSTI 7362589).", "The isomer shift is against CaSnO₃ or SnO₂, from the density at the nucleus by a straight line that is fitted to the measured shifts of 27 sites. How well it ranks similar crystals hasn't been tested.", "Spin–orbit coupling is left out, which can move the gradients at and beside Ce and Sn. In our tests it moved some heavy elements' by next to nothing, and Bi's in Bi₂Se₃ by over half.", "The gradients are those of the magnetic state, whose order, uneven filling of the orbitals or slight distortion can give a site a gradient or an asymmetry that the structure's symmetry forbids.", "A range runs over a site's atoms, which the magnetic state makes differ.", "The remaining notes are on the crystal's structure and ground state.", "r²SCAN leaves the 4f electron of trivalent Ce at the Fermi level, which can make an insulator a metal. A partly filled 4f shell has several states in r²SCAN, and a calculation can end in one that is up to 0.1 eV per atom above the lowest.", "r²SCAN can give a metal moments that are too large, or that the real one lacks, and can choose the wrong order."], "caution": "The crystal's structure or ground state is in some doubt; see the notes after the results.", "structure": {"cell": {"a": 4.804, "c": 4.475}, "sites": [["Ce", "1a", 0, 0, 0], ["Cd", "1c", 0.5, 0.5, 0], ["Sn", "2e", 0, 0.5, 0.5]], "relaxed_in": "r²SCAN", "starting_structure": "a calculated one from the Open Quantum Materials Database"}, "values": {"sites": {"Sn": {"isomer_shift_mm_per_s": {"from": 2.31, "to": 2.34}, "quadrupole_splitting_mm_per_s": -1.82, "Vzz_1e21_V_per_m2": 21.5, "asymmetry": {"from": 0.31, "to": 0.36}, "Vzz_axis": "at right angles to c", "contact_hyperfine_field_T": null}}}, "ground_state": {"method": "r²SCAN", "program": "dft", "energy_above_hull_meV_per_atom": 0, "magnetic_order": "antiferromagnetic", "kind_of_order_is_decided_in_this_method": false}, "notes_on_the_results": {"notes": ["At Sn the calculation gives a contact hyperfine field of size 0.0 to 16.3 T.", "By Löwdin's projections, Sn's valence shell holds 1.52 s and 2.83 p electrons, of which the p orbital along the axis of Vzz holds 0.83 electrons, and the two across it 1.00 each on average. These counts move charge from anions to cations, so they compare only between sites with like neighbours, and to about 0.03 electron. In our tests an imbalance of under 0.2 electron followed the gradient poorly. In a few test crystals an s electron was worth about +3.6 mm/s of shift, and a p electron −0.4.", "The remaining notes are on the crystal's structure and ground state.", "The magnetic order is undecided, since the lowest states are too close to rank with confidence."]}, "run_times": {"this_property": ["r²SCAN single point with electric field gradients, 2 runs (8 atoms, spin-polarised): 72 s (900 k-points) and 2.6 min (1,872 k-points) on 16 vCPUs (Intel Xeon).", "r²SCAN single point (8 atoms, 1,000 k-points, spin-polarised): 80 s on 16 vCPUs (Intel Xeon).", "Together these used 82 vCPU-minutes."]}}